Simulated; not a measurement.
{"formula": "Y3Au4Ga2", "space_group": "C2/m", "property": "optical response and colour of a metal", "method": {"name": "r²SCAN", "program": "dft", "known_error": "In our tests on 21 metals, its reflectance near 633 nm missed the measured one by 4 percentage points in the median, but by 19 to 28 in copper, TiN and AuAl₂, and in an earlier test by 38 in VN."}, "notes": ["The spectrum is that of independent particles, without local fields or spin–orbit coupling. The free electrons' damping isn't calculated, but taken as 0.1 eV. The transitions between bands are smeared by 0.1 eV, and their lifetimes, which would smooth peaks and dips, are left out.", "A reflectance is a flat surface's at normal incidence, and the colour is that of its mirror reflection in daylight. They and ε are means over polarisations. The film is free-standing and has that mean ε, and the sunlight is AM1.5G. The sphere is far smaller than the wavelength, and a value for a range is a mean over photon energy.", "r²SCAN puts the filled d bands of Au too high, so any transitions from them begin too low, in a true metal by some tenths of an eV.", "The lowest plasmon is taken as the first energy at which ε₁ rises through zero with an ε₂ under 2, or under 5 if that zero is sharp. The strongest peak of energy loss can lie far higher. Over 8 eV ε₁ often grazes zero, so the plasmon can be many eV wide, and another zero could have counted. Its energy hasn't been tested against measurement."], "structure": {"cell": {"a": 10.605, "b": 4.539, "c": 8.642, "beta": 114.95}, "sites": [["Y", "2a", 0, 0, 0], ["Y", "4i", 0.3488, 0, 0.3174], ["Au", "4i", 0.0799, 0, 0.4023], ["Au", "4i", 0.2834, 0, 0.9327], ["Ga", "4i", 0.3592, 0, 0.6879]], "relaxed_in": "r²SCAN", "starting_structure": "a calculated one from the Alexandria database"}, "values": {"unscreened_plasma_energy_of_free_electrons_eV": 4.25, "least_unscreened_plasma_energy_over_polarisations_eV": 3.57, "polarisation_of_plasmon_and_onset": "in the direction in which the crystal conducts best", "lowest_plasmon_eV": 12.89, "interband_onset_eV": null, "reflectance_percent": {"450 nm": 42, "550 nm": 50, "633 nm": 58, "650 nm": 59}, "permittivity_at_633_nm": {"ε1": -5.8, "ε2": 13}, "interband_ε2": {"0.5 eV": 52, "0.75 eV": 47, "1 eV": 37, "1.25 eV": 27, "1.5 eV": 21, "2 eV": 12, "3 eV": 7.7, "5 eV": 8.2}, "plasmonic_quality_−ε1/ε2_at_633_nm": 0.46, "colour_CIELAB": {"L*": 77, "a*": 1, "b*": 9, "C*": 9}, "sunlight_absorbed_by_an_opaque_piece_percent": 40, "daylight_through_a_10_nm_film_percent": 36, "width_of_hyperbolic_range_eV": 0.0, "absorption_of_a_small_sphere_in_water_um2_per_um3": {"400 to 700 nm": 25, "700 to 1350 nm": 5.5}, "mean_interband_ε2_from_800_to_2500_nm": 36}, "ground_state": {"method": "r²SCAN", "program": "dft", "energy_above_hull_meV_per_atom": 30, "magnetic_order": "none"}, "notes_on_the_results": {"notes": ["The free electrons' plasma energy is 4.25 eV (4.7 along b, 4.4 nearly perpendicular to the bc plane and 3.6 at 8° from c). The plasmon is given for light polarised in the direction in which the crystal conducts best. That polarisation's ε₁ first rises through zero at 2.71 eV, but with an ε₂ of 8.6 that is too damped to count as a plasmon. The lowest zero that is sharp, or has little loss, is the plasmon at 12.89 eV.", "Up to 8 eV, the mean ε₂ of the transitions between bands has a local peak of 9.8 at 4.5 eV. For light polarised in the direction in which the crystal conducts best, the ε₂ of the transitions between bands is already over 1 at 0.3 eV, the lowest energy that is looked at, so no onset is given. A clear window, in which it stays under 1 just above the plasmon, is looked for only where the plasmon lies under 5 eV.", "At 633 nm, depending on the polarisation, the reflectance runs from 53 to 62%, a contrast of 9 points.", "Between 0.5 and 5 eV, a small sphere of it in water absorbs with its most prominent peak at 3.12 eV, where its cross-section for each volume is 36 μm² per μm³ and ε is −0.81 + 6.6i for the polarisation that absorbs most. By 5 eV that cross-section has risen further, to 58. The sphere's plasmon needs ε₁ near −3.5 and a small ε₂.", "From 2.72 eV to 3.24 eV, ε₁ is negative for one polarisation and positive for another, and that is the widest of several such stretches. But to count as hyperbolic it has to be larger in size than ε₂ in both, and no such range is 0.05 eV wide. Within that stretch it comes nearest at 3.09 eV, where ε is −1.0 + 6.6i at 52° from c and 1.1 + 8.0i along b."]}, "run_times": {"this_property": ["r²SCAN single point with independent-particle optics (9 atoms, 375 k-points, 138 bands, k·p interpolation between the k-points): 44 s on 16 vCPUs (AMD EPYC)."]}}